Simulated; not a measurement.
{"formula": "LaAu3Bi", "space_group": "Cmcm", "property": "Bader charges", "method": {"name": "r²SCAN, with Bader's analysis of the density", "program": "our DFT code", "known_error": "In our tests on over 100 crystals, our DFT code's and VASP's mean charges of an element differed by 0.01 e in the median, and by about 0.3 e at most, in perchlorates, where our DFT code's match a calculation with all the electrons."}, "notes": ["Sites are numbered by element in the order of the structure's list, and are given only where an element's atoms differ by 0.05 e or more.", "A Bader charge is not an oxidation state: in a salt it's usually smaller, and in an alloy it also counts how the atoms share the space.", "Our own script averages the atoms' charges, and gives any maximum of the density on a bond between two like atoms of a non-metal or metalloid to those atoms.", "Electrons between the atoms, as in an electride, count as an atom's unless the density has a maximum there.", "The values leave out spin–orbit coupling."], "structure": {"cell": {"a": 3.819, "b": 27.69, "c": 4.612}, "sites": [["La", "4c", 0, 0.0773, 0.25], ["Au", "4c", 0, 0.3764, 0.25], ["Au", "4c", 0, 0.4742, 0.25], ["Au", "4c", 0, 0.6826, 0.25], ["Bi", "4c", 0, 0.7931, 0.25]], "relaxed_in": "r²SCAN", "starting_structure": "a calculated one from the Alexandria database"}, "values": {"mean_charges_e": {"La": 1.73, "Au": -0.74, "Bi": 0.49}, "charges_of_unlike_sites_e": {"Au1": -0.8, "Au2": -0.79, "Au3": -0.64}, "mean_basin_volumes_Å3": {"La": 21.8, "Au": 24.8, "Bi": 25.6}}, "ground_state": {"method": "r²SCAN", "program": "our DFT code", "energy_above_hull_meV_per_atom": 101, "magnetic_order": "none"}, "run_times": {"this_property": ["Our DFT code, r²SCAN single point with Bader charges (10 atoms, 495 k-points): 14 s on 16 vCPUs (AMD EPYC)."]}}